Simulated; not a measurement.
{"formula": "BaLa2Ir", "space_group": "R3m", "property": "orbital make-up of the electronic states", "method": {"name": "r²SCAN, with Löwdin's projections of the states", "program": "our DFT code", "known_error": "In our tests on 61 crystals, our DFT code and VASP agreed within 0.05 eV on a centre and 1 point on a share nine times in ten, but another choice of orbitals often changes a share by 10 to 60% of itself, and typically moves a centre by 0.1 eV, or by 0.3 for an early metal's d and 0.7 for a metal's p."}, "notes": ["Our DFT code projects the states on free atoms' orbitals, made orthogonal by Löwdin's method, and our own script averages over energy, so counts and shares are approximate.", "A shell's centre is the mean energy of the middle 80% of its filled states, over all its element's atoms, and its marks are the means around their 10% and 90% points. Its count includes its share of the bonds, so a formally empty shell has one too.", "Energies are from the Fermi level, and states are counted down to −12 eV, or −17 for Ba 5p and La 5d. A shell may have gaps between its marks, so its centre is a mean and needn't be a level. Weight in a distant band can pull a mark far out, and the centre too.", "Densities of states are of both spins, and are converged to about 5%, except beside narrow peaks and in dips. Those at the Fermi level are averaged over about 0.1 eV, so beside a steep edge they take in its tail.", "The rest of the states lies in shells that aren't named, such as most elements' outer s, or in no orbital, as between the atoms. Most metals' empty p shells aren't projected on, so their neighbours' counts and shares take in part of that weight.", "The empty d shell of Ba is projected on for the shares, and not for the counts.", "The d shells of Ba and La are wide enough to take in part of the neighbours' states, so their weight in the filled states and at the Fermi level can be too high.", "The f shell of La is empty in the free atom, so its count is mixed in from other states, and its weight in the filled states and at the Fermi level depends much on the projection.", "These states are calculated without spin–orbit coupling, which would split Ba 5p and Ir 5d."], "values": {"filled_shells": {"Ba 5p": {"electrons_per_atom": 6.0, "centre_eV": -14.59, "lower_mark_eV": -14.8, "upper_mark_eV": -14.4}, "La 5d": {"electrons_per_atom": 2.1, "centre_eV": -2.04, "lower_mark_eV": -3.5, "upper_mark_eV": -0.3}, "La 4f": {"electrons_per_atom": 0.2, "centre_eV": -2.35, "lower_mark_eV": -3.3, "upper_mark_eV": -0.4}, "Ir 5d": {"electrons_per_atom": 8.0, "centre_eV": -2.78, "lower_mark_eV": -3.4, "upper_mark_eV": -2.3}}, "states_at_the_fermi_level_per_eV_per_atom": 0.68, "mean_states_per_eV_per_atom_in_ranges_from_the_fermi_level": {"−1.5 to 0 eV": 0.74, "−0.3 to 0 eV": 0.76, "0 to 0.3 eV": 0.85, "0 to 1.5 eV": 1.52}, "shares_at_the_fermi_level_percent": {"La 5d": 46, "Ba 5d": 30, "La 4f": 4, "Ir 5d": 2, "the rest": 18}, "states_at_the_fermi_level_per_eV_per_atom_of_its_element": {"Ba 5d": 0.81, "La 5d": 0.63, "La 4f": 0.053, "Ir 5d": 0.06}}, "structure": {"cell": {"a": 4.32, "c": 30.308}, "sites": [["Ba", "3a", 0, 0, 0], ["La", "3a", 0, 0, 0.2173], ["La", "3a", 0, 0, 0.4546], ["Ir", "3a", 0, 0, 0.8363]], "relaxed_in": "r²SCAN", "starting_structure": "a calculated one from the Alexandria database"}, "ground_state": {"method": "r²SCAN", "program": "our DFT code", "energy_above_hull_meV_per_atom": null, "magnetic_order": "antiferromagnetic"}, "notes_on_the_results": {"notes": ["Within 1.5 eV of the Fermi level the density of states, per eV and atom and averaged over about 0.1 eV, is highest (2.11) at +1.30 eV. Within 1.5 eV of the Fermi level it is lowest (0.49) at the lower end of that range.", "The remaining notes are on the crystal's structure and ground state.", "The spin density's absolute value adds up to 1.03 μB per formula unit, and the moments within atomic spheres, without their signs, to 0.08. Before it's relaxed, this state lies 13.7 meV per atom below the one without spin. DFT often gives a metal weak moments that the real one lacks, so this one's may not be real.", "The lowest ferrimagnetic state lies 4.0 meV per atom above this one, with the full k-points and before either is relaxed.", "The energy above the hull has no value, since the competing phases weren't searched for spins that no one atom holds, which could lower them too."]}, "run_times": {"this_property": ["Our DFT code, r²SCAN single point with density of states, 4 runs (8 atoms, 10×10×10 k-mesh, 18×18×18 k-mesh for the density of states, spin-polarised): 8.5 to 15 min each on 16 vCPUs (Intel Xeon), summing to 43 min.", "Of these, the runs added for the analysis of the shells (methods run: r²SCAN) used 5.0 vCPU-hours.", "Of these, the runs added for the analysis of the Fermi level (methods run: r²SCAN) used 6.3 vCPU-hours.", "A calculation may also rest on runs that weren't added for it."]}}